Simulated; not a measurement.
{"formula": "SrDy2Al2O7", "space_group": "I4/mmm", "property": "phonon spectrum", "method": {"name": "harmonic phonons by finite displacements in r²SCAN", "program": "Our DFT code for the forces and phonopy 4.13 for the interpolation, with our own scripts for the force constants and sums", "known_error": "In our tests of r²SCAN, 11 of 136 crystals with a measured structure had an imaginary mode, and in 7 crystals whose lowest mode was at 20i to 73i cm⁻¹, VASP's lay within 9 cm⁻¹ of it."}, "notes": ["The force constants are from frozen waves at 10 distinct wavevectors, on a superlattice that is at least 10 Å across.", "The LO–TO splitting is from Born charges and ε∞ found by perturbation theory in our DFT code with r²SCAN.", "The optical frequencies at Γ are without the shift of the longitudinal modes.", "The zone's boundary is listed only where a wave doubles the cell.", "The dispersion's lines are in the reciprocal axes of the conventional cell, and run from Γ up to the wave that doubles the primitive cell. At ζ = 0 the longitudinal modes have their shift for that direction.", "A negative frequency is an imaginary one.", "Wavevectors q are in the reciprocal axes of the conventional cell.", "Our tests of these vibrations against measurement had no crystal with a partly filled 4f shell in the core.", "The remaining notes are on the crystal's structure and ground state.", "Dy is calculated as trivalent, with its 4f electrons held in the core, so their moment and levels are left out. Its PAW file is pslibrary's, regenerated with an added f projector that was set by agreement with VASP.", "The gap in r²SCAN is usually too narrow, but the 4f levels that are left out, above all Pr's and Tb's, can really lie inside a wide gap, and make the real one narrower still."], "caution": "Some of these results are doubtful; see the notes after them.", "values": {"has_imaginary_modes": true, "most_imaginary_frequency_cm-1": -108, "most_imaginary_at": "q = (1/2, 1/2, 0)", "highest_frequency_cm-1": 820, "optical_frequencies_at_gamma_cm-1": [74, 74, 102, 102, 159, 159, 163, 196, 219, 219, 236, 283, 283, 322, 335, 335, 353, 363, 364, 364, 365, 463, 463, 469, 469, 517, 622, 640, 704, 739, 739, 739, 739], "highest_longitudinal_frequency_at_gamma_cm-1": 808, "frequencies_at_zone_boundary_cm-1": {"q = (1/2, 1/2, 0)": [-108, -69, 45, 75, 129, 156, 158, 160, 165, 178, 191, 197, 203, 238, 294, 300, 301, 349, 375, 424, 438, 465, 471, 473, 494, 541, 543, 561, 562, 575, 576, 584, 595, 601, 809, 816], "q = (0, 0, 1)": [58, 58, 61, 61, 96, 108, 108, 124, 155, 155, 204, 204, 217, 243, 298, 298, 325, 328, 328, 350, 365, 365, 365, 464, 464, 468, 468, 516, 612, 633, 649, 738, 738, 740, 740, 746], "q = (1/2, 0, 1/2)": [94, 94, 117, 118, 129, 129, 134, 150, 177, 183, 224, 238, 241, 267, 328, 336, 342, 382, 387, 395, 422, 426, 430, 434, 437, 475, 494, 528, 541, 610, 629, 657, 728, 729, 741, 760]}, "dispersion_cm-1": {"(ζ, 0, 0)": {"ζ = 0": [0, 0, 0, 74, 74, 102, 112, 159, 163, 196, 219, 219, 236, 256, 283, 296, 322, 335, 335, 353, 363, 364, 364, 365, 463, 463, 469, 517, 602, 622, 640, 704, 739, 739, 739, 808], "ζ = 1/2": [94, 95, 117, 119, 129, 129, 134, 150, 165, 207, 218, 224, 241, 272, 328, 342, 352, 354, 395, 401, 419, 430, 431, 434, 437, 465, 508, 516, 546, 607, 631, 656, 728, 729, 741, 760], "ζ = 1": [58, 58, 61, 61, 96, 108, 108, 124, 155, 155, 204, 204, 217, 243, 298, 298, 325, 328, 328, 350, 365, 365, 365, 464, 464, 468, 468, 516, 612, 633, 649, 738, 738, 740, 740, 746]}, "(ζ, ζ, 0)": {"ζ = 0": [0, 0, 0, 74, 74, 102, 112, 159, 163, 196, 219, 219, 236, 256, 283, 296, 322, 335, 335, 353, 363, 364, 364, 365, 463, 463, 469, 517, 602, 622, 640, 704, 739, 739, 739, 808], "ζ = 1/4": [32, 79, 90, 101, 113, 135, 150, 152, 152, 170, 187, 246, 249, 267, 306, 315, 321, 340, 362, 375, 410, 431, 436, 446, 486, 493, 509, 513, 564, 595, 618, 627, 659, 660, 814, 816], "ζ = 1/2": [-108, -69, 45, 75, 129, 156, 158, 160, 165, 178, 191, 197, 203, 238, 294, 300, 301, 349, 375, 424, 438, 465, 471, 473, 494, 541, 543, 561, 562, 575, 576, 584, 595, 601, 809, 816]}, "(0, 0, ζ)": {"ζ = 0": [0, 0, 0, 74, 74, 102, 102, 159, 159, 184, 196, 219, 219, 246, 283, 283, 322, 335, 335, 353, 363, 364, 364, 463, 463, 469, 469, 517, 608, 640, 645, 739, 739, 739, 739, 746], "ζ = 1/2": [35, 35, 55, 71, 71, 105, 105, 156, 158, 158, 211, 211, 211, 244, 290, 290, 324, 332, 332, 351, 364, 364, 364, 464, 464, 469, 469, 517, 610, 636, 647, 739, 739, 739, 739, 746], "ζ = 1": [58, 58, 61, 61, 96, 108, 108, 124, 155, 155, 204, 204, 217, 243, 298, 298, 325, 328, 328, 350, 365, 365, 365, 464, 464, 468, 468, 516, 612, 633, 649, 738, 738, 740, 740, 746]}}, "density_of_states": {"bin_width_cm-1": 50, "percent_of_modes": [1, 8, 10, 11, 5, 7, 8, 8, 7, 9, 6, 4, 8, 2, 2, 3, 3], "percent_imaginary": 0.9}, "mean_frequency_cm-1": null, "zero_point_energy_meV_per_atom": null, "vibrational_entropy_J_per_K_mol_atoms": null, "isochoric_heat_capacity_J_per_K_mol_atoms": null}, "structure": {"cell": {"a": 3.689, "c": 19.473}, "sites": [["Sr", "2a", 0, 0, 0], ["Dy", "4e", 0, 0, 0.1816], ["Al", "4e", 0, 0, 0.4036], ["O", "2b", 0, 0, 0.5], ["O", "4e", 0, 0, 0.2952], ["O", "8g", 0, 0.5, 0.1059]], "relaxed_in": "r²SCAN", "starting_structure": "a calculated one from the Open Quantum Materials Database"}, "ground_state": {"method": "r²SCAN", "program": "our DFT code", "energy_above_hull_meV_per_atom": 0, "magnetic_order_without_4f_moments": "none"}, "notes_on_the_results": {"notes": ["There are imaginary modes at 2 of the 10 wavevectors that were calculated. The lowest calculated mode is 108i cm⁻¹ at q = (1/2, 1/2, 0). It has 64% of its kinetic energy on O and 34% on Dy, and moves the atoms mostly perpendicular to c. O moves furthest. So the crystal would distort at 0 K, unless zero-point motion prevents it. Heat can make such a structure stable, which harmonic phonons can't show.", "The sums over the modes don't count as values, since they need every mode to be real. With every imaginary mode, which is 0.9% of all, taken as a real one of the same size, the sums over the zone give a mean frequency of 368 cm⁻¹, a zero-point energy of 68.4 meV per atom, and at 298 K an entropy of 19.6 and a heat capacity of 18.8 J/(K·mol of atoms)."]}, "run_times": {"this_property": ["Our DFT code, r²SCAN single point (12 atoms, 256 k-points): 27 s on 4 vCPUs (AMD EPYC).", "Our DFT code, r²SCAN single point, 75 runs: from 9 s (12 atoms, 256 k-points) to 63 s (48 atoms, 64 k-points) on 16 vCPUs, summing to 38 min.", "Our DFT code, r²SCAN DFPT permittivity and Born charges with their ground state (12 atoms, 72 k-points, 72-point k-mesh for the field's response in a reduced basis, 400-point k-mesh for the sum of the electric susceptibility): 1.9 min on 4 vCPUs (AMD EPYC).", "phonopy, phonon spectrum and thermal properties from given force constants (12 atoms): 4 s on 4 vCPUs (AMD EPYC).", "phonopy, phonon density of states from given force constants (12 atoms): 3 s on 4 vCPUs (AMD EPYC).", "phonopy, phonon dispersion from given force constants (12 atoms): 1 s on 4 vCPUs (AMD EPYC).", "Together these used 10 vCPU-hours."]}}